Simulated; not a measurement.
{"formula": "Sr3SnO", "space_group": "Pm-3m", "property": "surface energy and work function", "of": {"face": "(1 1 0)", "termination": "half a plane of Sr, with SrSnO at 1.81 Å beneath it as cut"}, "method": {"name": "r²SCAN+rVV10 on a slab", "program": "dft", "known_error": "In our r²SCAN tests, work functions were 0.2 eV too low on average and up to 0.7 (37 faces of 16 crystals), and five elements' mean surface energies within 21% of measurement; compounds' are untested."}, "notes": ["The surface stress is rough: in our test on one face of a metal, it went from 0.8 to 1.9 N/m with the mesh and the thickness.", "The cut leaves half of one plane on each side, and a face that ends in a whole plane can have very different values.", "The cut breaks 16.2 Sr–Sn (3.62 Å) and 5.4 Sr–O (2.56 Å) bonds per nm², for the two new faces together.", "The slab is bare and stoichiometric. A learned potential (PET-OMat) chose its cut and starting positions, from which r²SCAN+rVV10 relaxed it. A reconstruction may have been missed, and no other thickness was tried.", "The values leave out spin–orbit coupling."], "caution": "The crystal's structure or ground state is in some doubt; see the notes after the results.", "values": {"surface_energy_J_per_m2": 0.85, "work_function_eV": 1.84, "tensile_surface_stress_averaged_over_directions_N_per_m": 0.4, "outer_atoms_move_out_from_slab_middle_A": {"Sr": -0.4}}, "structure": {"cell": {"a": 5.122}, "sites": [["Sr", "3c", 0, 0.5, 0.5], ["Sn", "1a", 0, 0, 0], ["O", "1b", 0.5, 0.5, 0.5]], "relaxed_in": "r²SCAN+rVV10", "starting_structure": "a calculated one from the Materials Project", "slab": {"atoms": 20, "thickness_A": 14.5, "surface_cell": {"a": 5.12, "b": 7.24, "gamma": 90.0}}}, "ground_state": {"method": "r²SCAN+rVV10", "program": "dft", "energy_above_hull_meV_per_atom": 0, "magnetic_order": "none"}, "notes_on_the_results": {"notes": ["The remaining notes are on the crystal's structure and ground state.", "The ground state's bands, in r²SCAN+rVV10, touch or overlap only slightly, and that functional can close a real gap."]}, "run_times": {"this_property": ["The learned potential PET-OMat, first guess at the structure, which DFT may not use (5 atoms): 10 s on 4 vCPUs (AMD EPYC).", "The learned potential PET-OMat, screening and relaxations of candidate slabs, 3 runs (at most 112 atoms): from 39 s (1 face) to 72 s (7 faces) on 16 vCPUs, summing to 2.6 min.", "r²SCAN+rVV10 relaxation in a fixed cell, 5 runs (cell with vacuum): from 97 s (25 atoms, 25 k-points, 5 steps) to 7.4 min (30 atoms, 32 k-points, 6 steps) on 16 vCPUs (AMD EPYC), summing to 19 min.", "r²SCAN+rVV10 single point, 7 runs: from 13 s (10 atoms, 858 k-points) to 2.6 min (30 atoms, 66 k-points, cell with vacuum) on 16 vCPUs, summing to 9.5 min.", "r²SCAN+rVV10 single point, 3 runs (5 atoms): from 22 s (1,573 k-points) to 67 s (1,584 k-points) on 4 vCPUs, summing to 2.1 min.", "r²SCAN+rVV10 single point with band energies (50 atoms, 40 k-points, bands at 14 k-points, cell with vacuum): 4.4 min on 16 vCPUs (AMD EPYC).", "Together these used 9.5 vCPU-hours.", "These runs were for 5 cuts of its faces together."]}}